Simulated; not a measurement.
{"formula": "Ca2HfVO6", "space_group": "C2/m", "property": "relaxed structure and formation energy", "method": {"name": "r²SCAN+U (U = 1 eV on V)", "program": "dft", "known_error": "On oxides and halides with a U in our tests, it missed measured formation enthalpies by 0.03 eV per atom and volumes by 1% on average. Its competing phases and elements may have used any of our builds. Put on one zero, their energies agreed within 0.13 meV per atom in nine of ten, but about one magnetic run in fifty ended in another state."}, "notes": ["A learned potential took the relaxation's first steps, and DFT finished it. No distortion of lower symmetry was looked for, except any that an order of spins or orbitals brings, so the crystal may be unstable against one.", "The values with spin–orbit coupling rest on a further run, with no atom moved and the spins started along c. All the others leave it out.", "The hull is built from a list of measured and predicted phases of these elements, in the same method. Most of those were relaxed by a learned potential and then loosely by DFT, which in a few left the potential's cell as it was.", "The energies of the metals with a U, and of O₂, F₂ and Cl₂, each have a shift that is fitted to measured formation enthalpies.", "A label such as O1 counts that element's sites, in the structure's order.", "The formation energy is relative to fcc Ca, hcp Hf, V's fitted energy and O₂'s fitted energy.", "Our list of phases has no other structure of this formula, so none was compared.", "Its gap is called direct or indirect in the zone of the magnetic cell, which is twice as large as the crystal's primitive cell and folds its bands.", "In our tests on six oxides and oxyhalides of Ti or V with one d electron, the gap in r²SCAN with a U was 0.1 to 0.7 eV too narrow in three, but about 0.8 too wide in the three whose measured gaps are only 0.1 to 0.2 eV.", "r²SCAN+U can choose the wrong magnetic order, or give one to a crystal that really has none.", "A U can give moments to a compound with one d electron that really has none, as it does the metal SrVO₃, and VO₂, whose ions really pair."], "caution": "Some of these results are doubtful; see the notes after them.", "values": {"formation_energy_eV_per_atom": -3.304, "energy_above_hull_meV_per_atom": 40, "band_gap_eV": 1.03, "gap_is_direct": false, "least_direct_gap_eV": 1.06, "density_g_per_cm3": 5.69, "volume_Å3_per_atom": 11.83, "magnetic_order": "antiferromagnetic", "kind_of_order_is_decided_in_this_method": true, "net_moment_μB_per_formula_unit": 0.0, "formation_energy_with_spin_orbit_eV_per_atom": -3.304, "band_gap_with_spin_orbit_eV": 1.03, "dimensions_of_bonding": 3, "is_polar": false, "nearest_neighbours_Å": {"V–O": 1.88, "Hf–O": 2.05, "Ca–O": 2.35}, "neighbours": {"Ca": "12 O (5 at 2.35 to 2.42 and 7 at 2.86 to 3.20 Å) [distorted CaO₁₂ cuboctahedron]", "Hf": "6 O (4 at 2.05 and 2 at 2.09 Å) [HfO₆ octahedron]", "V": "6 O (2 at 1.88 and 4 at 1.96 Å) [VO₆ octahedron]", "O1": "1 V at 1.88 Å, 1 Hf at 2.09 Å (V–O–Hf 149°) and 3 Ca (1 at 2.35 and 2 at 2.86 Å)", "O2": "1 V at 1.96 Å, 1 Hf at 2.05 Å (V–O–Hf 157°) and 4 Ca (2 at 2.41 to 2.42 and 2 at 3.08 to 3.11 Å)"}, "shortest_distances_of_other_pairs_Å": {"Ca–V": 3.28, "Ca–Hf": 3.28, "Ca–Ca": 3.78, "Hf–V": 3.83}, "lowest_mixture_of_other_formulas": [{"formula": "CaHfO3", "space_group": "Pnma", "share_of_atoms": 0.5, "formation_energy_eV_per_atom": -3.742, "structure_is_from": "the Materials Project"}, {"formula": "CaVO3", "space_group": "P2_1/c", "share_of_atoms": 0.5, "formation_energy_eV_per_atom": -2.946, "structure_is_from": "the Materials Project"}], "energy_above_that_mixture_meV_per_atom": 40}, "structure": {"cell": {"a": 9.426, "b": 5.572, "c": 5.546, "beta": 125.71}, "sites": [["Ca", "4i", 0.2487, 0, 0.7293], ["Hf", "2a", 0, 0, 0], ["V", "2d", 0, 0.5, 0.5], ["O", "4i", 0.2641, 0, 0.1687], ["O", "8j", 0.0533, 0.255, 0.3095]], "relaxed_in": "r²SCAN+U (U = 1 eV on V)", "before_relaxation": {"source": "a calculated one from the Alexandria database", "space_group": "C2/m", "cell": {"a": 9.527, "b": 5.63, "c": 5.59, "beta": 125.68}, "sites": [["Ca", "4i", 0.249, 0, 0.7286], ["Hf", "2a", 0, 0, 0], ["V", "2d", 0, 0.5, 0.5], ["O", "4i", 0.2623, 0, 0.1659], ["O", "8j", 0.0539, 0.254, 0.3087]]}}, "notes_on_the_results": {"notes": ["Through its 12 O, Ca shares faces with 6 Ca, 4 Hf and 4 V, and corners with 12 Ca. Through its 6 O, Hf shares faces with 8 Ca, and corners with 6 V. Through its 6 O, V shares faces with 8 Ca, and corners with 6 Hf.", "Occupations of the d shells' natural orbitals, out of 1 for each spin, with U = 1 eV on V: V, majority 0.98, 0.36, 0.30, 0.22, 0.21 and minority 0.32, 0.29, 0.18, 0.17, 0.13.", "The electrons with a U may settle in several states, and this is the lowest that a search found in this cell."]}, "run_times": {"relaxation_and_ground_state": ["The learned potential PET-OMat, first guess at the structure, which DFT may not use (10 atoms): 12 s on 4 vCPUs (AMD EPYC).", "r²SCAN+U single point, 9 runs: from 10 s (10 atoms, 144 k-points, light settings) to 22 s (20 atoms, 24 k-points, spin-polarised, light settings) on 4 vCPUs (AMD EPYC), summing to 2.5 min.", "r²SCAN+U single point, 8 runs (spin-polarised): from 10 s (20 atoms, 81 k-points, light settings) to 37 s (20 atoms, 192 k-points) on 16 vCPUs (AMD EPYC), summing to 2.3 min.", "r²SCAN+U search for the lowest filling of the orbitals, 2 runs (spin-polarised, light settings): 11 s (20 atoms, 12 k-points) and 38 s (10 atoms, 3×3×3 k-mesh) on 4 vCPUs (AMD EPYC).", "r²SCAN+U relaxation (10 atoms, 144 k-points, spin-polarised, 6 steps): 15 s on 16 vCPUs (AMD EPYC).", "r²SCAN+U single point with band energies, 3 runs (20 atoms, spin-polarised): from 14 s (24 k-points, bands at 14 k-points) to 59 s (192 k-points, bands at 146 k-points) on 16 vCPUs (AMD EPYC), summing to 2.1 min.", "r²SCAN+U+SOC single point with band energies (20 atoms, 24 k-points, bands at 14 k-points): 34 s on 16 vCPUs (AMD EPYC).", "Together these used 98 vCPU-minutes."]}}